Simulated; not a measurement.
{"series": "on hydroxylated monoclinic ZrO₂(001), with 7.5 bridging OH per nm²: a precursor of Al binds at O–H and loses Me as CH₄", "what_changes": "the rest of the precursor", "about": "These values are gathered from the members' own records, and the series may have further members that aren't given here. A pair of members is compared in the methods that have both. The methods disagree on it if two put it in opposite orders, each by more than any stated margin, and it's otherwise too close to tell if one is within that margin. Signs are counted likewise. A percentage is null where the mean size is within the margin. Agreement between methods doesn't show that they're right.", "quantities": [{"quantity": "the barrier from the lowest earlier minimum on the surface to the saddle, in eV", "methods_and_checks": ["Plane-wave PAW DFT on slabs in the DFT code, with no zero-point terms. A learned potential proposed the structures, r²SCAN+rVV10 converged them, and any other method is a single point on those. This sort of step missed our check against measurements. Against 4 measured apparent activation energies, of silanes with silica's OH and of water with Al–CH₃, with zero-point terms added, r²SCAN+rVV10 was off by 0.27 eV on average (31% of their mean size), and too low in 2. On the same structures the error was 0.26 eV (30%) in HSE06-D3(BJ), 0.28 eV (33%) in rev-vdW-DF2, 0.48 eV (56%) in RPBE. Of 5 differences over 0.3 eV between those cases, r²SCAN+rVV10 had the right sign in 3, and was off by 0.45 eV (55%) on average. One reference was measured in supercritical CO₂, and one is our slope through two measured rates. No barrier of a metal precursor, or on a nitride, was checked. As a rough test of energies, one molecule's ligand exchanges in r²SCAN+rVV10 released this share of a whole cycle's measured heat, which includes the film's condensation: 72% for Al₂O₃. RPBE has no dispersion term, so can put a state that dispersion binds, as it does a large adsorbed molecule, far too high. The methods' agreement is therefore also counted without it."], "members": [{"member": "AlMe₂(OiPr) monomer", "r²SCAN+rVV10": 0.72, "HSE06-D3(BJ)": 0.8, "rev-vdW-DF2": 0.64, "RPBE": 0.6, "ωB97M-V": 0.91}, {"member": "AlMe₂Cl monomer", "r²SCAN+rVV10": 0.7, "HSE06-D3(BJ)": 0.78, "rev-vdW-DF2": 0.62, "RPBE": 0.59, "ωB97M-V": 0.9}], "agreement": {"margin": 0.03, "all methods but RPBE": {"on_each_member's_sign": {"agree": 2, "disagree": 0}, "on_each_pair's_order": {"agree": 0, "disagree": 0, "too_close_to_tell": 1}}, "all methods": {"on_each_member's_sign": {"agree": 2, "disagree": 0}, "on_each_pair's_order": {"agree": 0, "disagree": 0, "too_close_to_tell": 1}}, "HSE06-D3(BJ) against r²SCAN+rVV10": {"on_each_member's_sign": {"agree": 2, "disagree": 0}, "on_each_pair's_order": {"agree": 0, "disagree": 0, "too_close_to_tell": 1}, "mean_difference": 0.08, "mean_absolute_difference_as_percent_of_the_mean_size": 11.3, "mean_absolute_difference_in_changes_between_members_as_percent_of_their_mean_size": null}, "rev-vdW-DF2 against r²SCAN+rVV10": {"on_each_member's_sign": {"agree": 2, "disagree": 0}, "on_each_pair's_order": {"agree": 0, "disagree": 0, "too_close_to_tell": 1}, "mean_difference": -0.08, "mean_absolute_difference_as_percent_of_the_mean_size": 11.3, "mean_absolute_difference_in_changes_between_members_as_percent_of_their_mean_size": null}, "ωB97M-V against r²SCAN+rVV10": {"on_each_member's_sign": {"agree": 2, "disagree": 0}, "on_each_pair's_order": {"agree": 0, "disagree": 0, "too_close_to_tell": 1}, "mean_difference": 0.195, "mean_absolute_difference_as_percent_of_the_mean_size": 27.5, "mean_absolute_difference_in_changes_between_members_as_percent_of_their_mean_size": null}, "RPBE against r²SCAN+rVV10": {"on_each_member's_sign": {"agree": 2, "disagree": 0}, "on_each_pair's_order": {"agree": 0, "disagree": 0, "too_close_to_tell": 1}, "mean_difference": -0.115, "mean_absolute_difference_as_percent_of_the_mean_size": 16.2, "mean_absolute_difference_in_changes_between_members_as_percent_of_their_mean_size": null}}}, {"quantity": "the largest rise on the whole way from the reactants to the products, any desorption included, in eV", "methods_and_checks": ["Plane-wave PAW DFT on slabs in the DFT code, with no zero-point terms. A learned potential proposed the structures, r²SCAN+rVV10 converged them, and any other method is a single point on those. This sort of step missed our check against measurements. Against 4 measured apparent activation energies, of silanes with silica's OH and of water with Al–CH₃, with zero-point terms added, r²SCAN+rVV10 was off by 0.27 eV on average (31% of their mean size), and too low in 2. On the same structures the error was 0.26 eV (30%) in HSE06-D3(BJ), 0.28 eV (33%) in rev-vdW-DF2, 0.48 eV (56%) in RPBE. Of 5 differences over 0.3 eV between those cases, r²SCAN+rVV10 had the right sign in 3, and was off by 0.45 eV (55%) on average. One reference was measured in supercritical CO₂, and one is our slope through two measured rates. No barrier of a metal precursor, or on a nitride, was checked. As a rough test of energies, one molecule's ligand exchanges in r²SCAN+rVV10 released this share of a whole cycle's measured heat, which includes the film's condensation: 72% for Al₂O₃. RPBE has no dispersion term, so can put a state that dispersion binds, as it does a large adsorbed molecule, far too high. The methods' agreement is therefore also counted without it."], "members": [{"member": "AlMe₂(OiPr) monomer", "r²SCAN+rVV10": 0.72, "HSE06-D3(BJ)": 0.8, "rev-vdW-DF2": 0.64, "RPBE": 0.6, "ωB97M-V": 0.91}, {"member": "AlMe₂Cl monomer", "r²SCAN+rVV10": 0.7, "HSE06-D3(BJ)": 0.78, "rev-vdW-DF2": 0.62, "RPBE": 0.59, "ωB97M-V": 0.9}], "agreement": {"margin": 0.03, "all methods but RPBE": {"on_each_member's_sign": {"agree": 2, "disagree": 0}, "on_each_pair's_order": {"agree": 0, "disagree": 0, "too_close_to_tell": 1}}, "all methods": {"on_each_member's_sign": {"agree": 2, "disagree": 0}, "on_each_pair's_order": {"agree": 0, "disagree": 0, "too_close_to_tell": 1}}, "HSE06-D3(BJ) against r²SCAN+rVV10": {"on_each_member's_sign": {"agree": 2, "disagree": 0}, "on_each_pair's_order": {"agree": 0, "disagree": 0, "too_close_to_tell": 1}, "mean_difference": 0.08, "mean_absolute_difference_as_percent_of_the_mean_size": 11.3, "mean_absolute_difference_in_changes_between_members_as_percent_of_their_mean_size": null}, "rev-vdW-DF2 against r²SCAN+rVV10": {"on_each_member's_sign": {"agree": 2, "disagree": 0}, "on_each_pair's_order": {"agree": 0, "disagree": 0, "too_close_to_tell": 1}, "mean_difference": -0.08, "mean_absolute_difference_as_percent_of_the_mean_size": 11.3, "mean_absolute_difference_in_changes_between_members_as_percent_of_their_mean_size": null}, "ωB97M-V against r²SCAN+rVV10": {"on_each_member's_sign": {"agree": 2, "disagree": 0}, "on_each_pair's_order": {"agree": 0, "disagree": 0, "too_close_to_tell": 1}, "mean_difference": 0.195, "mean_absolute_difference_as_percent_of_the_mean_size": 27.5, "mean_absolute_difference_in_changes_between_members_as_percent_of_their_mean_size": null}, "RPBE against r²SCAN+rVV10": {"on_each_member's_sign": {"agree": 2, "disagree": 0}, "on_each_pair's_order": {"agree": 0, "disagree": 0, "too_close_to_tell": 1}, "mean_difference": -0.115, "mean_absolute_difference_as_percent_of_the_mean_size": 16.2, "mean_absolute_difference_in_changes_between_members_as_percent_of_their_mean_size": null}}}, {"quantity": "the saddle's energy from the gas, in eV", "methods_and_checks": ["Plane-wave PAW DFT on slabs in the DFT code, with no zero-point terms. A learned potential proposed the structures, r²SCAN+rVV10 converged them, and any other method is a single point on those. This sort of step missed our check against measurements. Against 4 measured apparent activation energies, of silanes with silica's OH and of water with Al–CH₃, with zero-point terms added, r²SCAN+rVV10 was off by 0.27 eV on average (31% of their mean size), and too low in 2. On the same structures the error was 0.26 eV (30%) in HSE06-D3(BJ), 0.28 eV (33%) in rev-vdW-DF2, 0.48 eV (56%) in RPBE. Of 5 differences over 0.3 eV between those cases, r²SCAN+rVV10 had the right sign in 3, and was off by 0.45 eV (55%) on average. One reference was measured in supercritical CO₂, and one is our slope through two measured rates. No barrier of a metal precursor, or on a nitride, was checked. As a rough test of energies, one molecule's ligand exchanges in r²SCAN+rVV10 released this share of a whole cycle's measured heat, which includes the film's condensation: 72% for Al₂O₃. RPBE has no dispersion term, so can put a state that dispersion binds, as it does a large adsorbed molecule, far too high. The methods' agreement is therefore also counted without it."], "members": [{"member": "AlMe₂(OiPr) monomer", "r²SCAN+rVV10": -2.0, "HSE06-D3(BJ)": -2.05, "rev-vdW-DF2": -1.67, "RPBE": -0.04, "ωB97M-V": -1.89}, {"member": "AlMe₂Cl monomer", "r²SCAN+rVV10": -1.52, "HSE06-D3(BJ)": -1.57, "rev-vdW-DF2": -1.26, "RPBE": -0.1, "ωB97M-V": -1.37}], "agreement": {"margin": 0.03, "all methods but RPBE": {"on_each_member's_sign": {"agree": 2, "disagree": 0}, "on_each_pair's_order": {"agree": 1, "disagree": 0}}, "all methods": {"on_each_member's_sign": {"agree": 2, "disagree": 0}, "on_each_pair's_order": {"agree": 0, "disagree": 1}}, "HSE06-D3(BJ) against r²SCAN+rVV10": {"on_each_member's_sign": {"agree": 2, "disagree": 0}, "on_each_pair's_order": {"agree": 1, "disagree": 0}, "mean_difference": -0.05, "mean_absolute_difference_as_percent_of_the_mean_size": 2.8, "mean_absolute_difference_in_changes_between_members_as_percent_of_their_mean_size": 0.0}, "rev-vdW-DF2 against r²SCAN+rVV10": {"on_each_member's_sign": {"agree": 2, "disagree": 0}, "on_each_pair's_order": {"agree": 1, "disagree": 0}, "mean_difference": 0.295, "mean_absolute_difference_as_percent_of_the_mean_size": 16.8, "mean_absolute_difference_in_changes_between_members_as_percent_of_their_mean_size": 14.6}, "ωB97M-V against r²SCAN+rVV10": {"on_each_member's_sign": {"agree": 2, "disagree": 0}, "on_each_pair's_order": {"agree": 1, "disagree": 0}, "mean_difference": 0.13, "mean_absolute_difference_as_percent_of_the_mean_size": 7.4, "mean_absolute_difference_in_changes_between_members_as_percent_of_their_mean_size": 8.3}, "RPBE against r²SCAN+rVV10": {"on_each_member's_sign": {"agree": 2, "disagree": 0}, "on_each_pair's_order": {"agree": 0, "disagree": 1}, "mean_difference": 1.69, "mean_absolute_difference_as_percent_of_the_mean_size": 96.0, "mean_absolute_difference_in_changes_between_members_as_percent_of_their_mean_size": 112.5}}}, {"quantity": "the adsorption energy, in eV", "methods_and_checks": ["Plane-wave PAW DFT on slabs in the DFT code, with no zero-point terms. A learned potential proposed the structures, r²SCAN+rVV10 converged them, and any other method is a single point on those. This sort of step missed our check against measurements. Against 4 measured apparent activation energies, of silanes with silica's OH and of water with Al–CH₃, with zero-point terms added, r²SCAN+rVV10 was off by 0.27 eV on average (31% of their mean size), and too low in 2. On the same structures the error was 0.26 eV (30%) in HSE06-D3(BJ), 0.28 eV (33%) in rev-vdW-DF2, 0.48 eV (56%) in RPBE. Of 5 differences over 0.3 eV between those cases, r²SCAN+rVV10 had the right sign in 3, and was off by 0.45 eV (55%) on average. One reference was measured in supercritical CO₂, and one is our slope through two measured rates. No barrier of a metal precursor, or on a nitride, was checked. As a rough test of energies, one molecule's ligand exchanges in r²SCAN+rVV10 released this share of a whole cycle's measured heat, which includes the film's condensation: 72% for Al₂O₃. RPBE has no dispersion term, so can put a state that dispersion binds, as it does a large adsorbed molecule, far too high. The methods' agreement is therefore also counted without it."], "members": [{"member": "AlMe₂(OiPr) monomer", "r²SCAN+rVV10": -2.73, "HSE06-D3(BJ)": -2.84, "rev-vdW-DF2": -2.32, "RPBE": -0.64, "ωB97M-V": -2.8}, {"member": "AlMe₂Cl monomer", "r²SCAN+rVV10": -2.22, "HSE06-D3(BJ)": -2.36, "rev-vdW-DF2": -1.88, "RPBE": -0.69, "ωB97M-V": -2.27}], "agreement": {"margin": 0.03, "all methods but RPBE": {"on_each_member's_sign": {"agree": 2, "disagree": 0}, "on_each_pair's_order": {"agree": 1, "disagree": 0}}, "all methods": {"on_each_member's_sign": {"agree": 2, "disagree": 0}, "on_each_pair's_order": {"agree": 0, "disagree": 1}}, "HSE06-D3(BJ) against r²SCAN+rVV10": {"on_each_member's_sign": {"agree": 2, "disagree": 0}, "on_each_pair's_order": {"agree": 1, "disagree": 0}, "mean_difference": -0.125, "mean_absolute_difference_as_percent_of_the_mean_size": 5.1, "mean_absolute_difference_in_changes_between_members_as_percent_of_their_mean_size": 5.9}, "rev-vdW-DF2 against r²SCAN+rVV10": {"on_each_member's_sign": {"agree": 2, "disagree": 0}, "on_each_pair's_order": {"agree": 1, "disagree": 0}, "mean_difference": 0.375, "mean_absolute_difference_as_percent_of_the_mean_size": 15.2, "mean_absolute_difference_in_changes_between_members_as_percent_of_their_mean_size": 13.7}, "ωB97M-V against r²SCAN+rVV10": {"on_each_member's_sign": {"agree": 2, "disagree": 0}, "on_each_pair's_order": {"agree": 1, "disagree": 0}, "mean_difference": -0.06, "mean_absolute_difference_as_percent_of_the_mean_size": 2.4, "mean_absolute_difference_in_changes_between_members_as_percent_of_their_mean_size": 3.9}, "RPBE against r²SCAN+rVV10": {"on_each_member's_sign": {"agree": 2, "disagree": 0}, "on_each_pair's_order": {"agree": 0, "disagree": 1}, "mean_difference": 1.81, "mean_absolute_difference_as_percent_of_the_mean_size": 73.1, "mean_absolute_difference_in_changes_between_members_as_percent_of_their_mean_size": 109.8}}}, {"quantity": "the reaction energy, in eV", "methods_and_checks": ["Plane-wave PAW DFT on slabs in the DFT code, with no zero-point terms. A learned potential proposed the structures, r²SCAN+rVV10 converged them, and any other method is a single point on those. This sort of step missed our check against measurements. Against 4 measured apparent activation energies, of silanes with silica's OH and of water with Al–CH₃, with zero-point terms added, r²SCAN+rVV10 was off by 0.27 eV on average (31% of their mean size), and too low in 2. On the same structures the error was 0.26 eV (30%) in HSE06-D3(BJ), 0.28 eV (33%) in rev-vdW-DF2, 0.48 eV (56%) in RPBE. Of 5 differences over 0.3 eV between those cases, r²SCAN+rVV10 had the right sign in 3, and was off by 0.45 eV (55%) on average. One reference was measured in supercritical CO₂, and one is our slope through two measured rates. No barrier of a metal precursor, or on a nitride, was checked. As a rough test of energies, one molecule's ligand exchanges in r²SCAN+rVV10 released this share of a whole cycle's measured heat, which includes the film's condensation: 72% for Al₂O₃. RPBE has no dispersion term, so can put a state that dispersion binds, as it does a large adsorbed molecule, far too high. The methods' agreement is therefore also counted without it."], "members": [{"member": "AlMe₂(OiPr) monomer", "r²SCAN+rVV10": -4.22, "HSE06-D3(BJ)": -4.27, "rev-vdW-DF2": -3.82, "RPBE": -2.55, "ωB97M-V": -4.28}, {"member": "AlMe₂Cl monomer", "r²SCAN+rVV10": -3.86, "HSE06-D3(BJ)": -3.91, "rev-vdW-DF2": -3.53, "RPBE": -2.64, "ωB97M-V": -3.88}], "agreement": {"margin": 0.03, "all methods but RPBE": {"on_each_member's_sign": {"agree": 2, "disagree": 0}, "on_each_pair's_order": {"agree": 1, "disagree": 0}}, "all methods": {"on_each_member's_sign": {"agree": 2, "disagree": 0}, "on_each_pair's_order": {"agree": 0, "disagree": 1}}, "HSE06-D3(BJ) against r²SCAN+rVV10": {"on_each_member's_sign": {"agree": 2, "disagree": 0}, "on_each_pair's_order": {"agree": 1, "disagree": 0}, "mean_difference": -0.05, "mean_absolute_difference_as_percent_of_the_mean_size": 1.2, "mean_absolute_difference_in_changes_between_members_as_percent_of_their_mean_size": 0.0}, "rev-vdW-DF2 against r²SCAN+rVV10": {"on_each_member's_sign": {"agree": 2, "disagree": 0}, "on_each_pair's_order": {"agree": 1, "disagree": 0}, "mean_difference": 0.365, "mean_absolute_difference_as_percent_of_the_mean_size": 9.0, "mean_absolute_difference_in_changes_between_members_as_percent_of_their_mean_size": 19.4}, "ωB97M-V against r²SCAN+rVV10": {"on_each_member's_sign": {"agree": 2, "disagree": 0}, "on_each_pair's_order": {"agree": 1, "disagree": 0}, "mean_difference": -0.04, "mean_absolute_difference_as_percent_of_the_mean_size": 1.0, "mean_absolute_difference_in_changes_between_members_as_percent_of_their_mean_size": 11.1}, "RPBE against r²SCAN+rVV10": {"on_each_member's_sign": {"agree": 2, "disagree": 0}, "on_each_pair's_order": {"agree": 0, "disagree": 1}, "mean_difference": 1.44, "mean_absolute_difference_as_percent_of_the_mean_size": 35.8, "mean_absolute_difference_in_changes_between_members_as_percent_of_their_mean_size": 125.0}}}]}